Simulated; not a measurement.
{"formula": "Sr2La2MgTi3O12", "space_group": "P1", "property": "Seebeck coefficient against doping and temperature", "of": {"carriers": "holes"}, "method": {"name": "Boltzmann equation at a constant relaxation time, on HSE06's bands with spin–orbit coupling, as our own script fitted them to its levels and r²SCAN's", "program": "The DFT code and BoltzTraP2 26.3.1", "known_error": "In our only tests with gaps over 1 eV in r²SCAN, on three oxides and TiCoSb, whose gaps reach 2.2 eV, it fell short of all 14 measured coefficients, typically by a third."}, "notes": ["BoltzTraP2 interpolated the bands from 424 k-points that symmetry leaves distinct, and misses further points near the edges by about 1 meV.", "Each mass is that of one parabolic band with as many holes and the same conductivity or Seebeck coefficient.", "While one sign of carrier conducts, the coefficient depends on how the relaxation time changes with energy, and not on its length. The second set of values has scattering in proportion to the density of states, which in doped crystals missed measurements by more, nearly always falling short, and sometimes had the wrong sign.", "Doping only moves the Fermi level in the static crystal's bands, which is crude at 10²¹ per cm³. Phonon drag and polarons are left out, and whether the crystal can be so doped or so heated isn't calculated.", "The remaining notes are on the crystal's structure and ground state.", "The gap in r²SCAN is typically 20 to 30% too narrow, by our tests."], "caution": "Some of these results are doubtful; see the notes after them.", "structure": {"cell": {"a": 5.549, "b": 5.56, "c": 7.825, "alpha": 89.96, "beta": 89.98, "gamma": 90}, "sites": [["Sr", "1a", 0, 0, 0], ["Sr", "1a", 0.4732, 0.4988, 0.4889], ["La", "1a", 0.5013, 0.4953, 0.007], ["La", "1a", 0.9615, 0.988, 0.4812], ["Mg", "1a", 0.4858, 0.9971, 0.2435], ["Ti", "1a", 0.4775, 0.9972, 0.7426], ["Ti", "1a", 0.9812, 0.4954, 0.7452], ["Ti", "1a", 0.9892, 0.4964, 0.2441], ["O", "1a", 0.2049, 0.7661, 0.2789], ["O", "1a", 0.217, 0.7706, 0.7076], ["O", "1a", 0.2588, 0.2819, 0.2138], ["O", "1a", 0.2625, 0.2714, 0.7755], ["O", "1a", 0.4832, 0.9278, 0.9831], ["O", "1a", 0.5094, 0.0486, 0.5049], ["O", "1a", 0.7313, 0.7333, 0.7146], ["O", "1a", 0.7273, 0.7217, 0.2697], ["O", "1a", 0.7557, 0.2409, 0.7787], ["O", "1a", 0.7638, 0.2391, 0.2147], ["O", "1a", 0.9906, 0.5508, 0.9903], ["O", "1a", 0.9925, 0.4306, 0.4983]], "relaxed_in": "r²SCAN", "starting_structure": "a calculated one from the Materials Project"}, "values": {"net_doping_per_cm3": [1e+18, 1e+19, 1e+20, 1e+21], "seebeck_coefficient_microvolt_per_K": {"300 K": [652, 454, 258, 97], "600 K": [750, 552, 356, 176], "900 K": [810, 612, 414, 224]}, "seebeck_coefficient_with_scattering_by_density_of_states_microvolt_per_K": {"300 K": [612, 415, 222, 43], "600 K": [686, 487, 290, 99], "900 K": [737, 539, 341, 148]}, "seebeck_coefficient_by_axis_microvolt_per_K": {"best conducting": {"300 K": [650, 452, 256, 95], "600 K": [742, 543, 347, 164], "900 K": [796, 598, 401, 210]}, "second": {"300 K": [654, 456, 259, 84], "600 K": [740, 541, 344, 163], "900 K": [798, 600, 402, 212]}, "third": {"300 K": [677, 481, 304, 224], "600 K": [895, 697, 500, 302], "900 K": [913, 715, 516, 312]}}, "conductivity_over_relaxation_time_1e18_per_ohm_m_s": {"300 K": [0.01, 0.1, 1.0, 9.1], "600 K": [0.0086, 0.086, 0.85, 7.7], "900 K": [0.0067, 0.067, 0.67, 6.2]}, "conductivity_over_relaxation_time_by_axis_1e18_per_ohm_m_s": {"best conducting": {"300 K": [0.02, 0.2, 1.9, 17], "600 K": [0.016, 0.16, 1.6, 14], "900 K": [0.012, 0.12, 1.2, 11]}, "second": {"300 K": [0.01, 0.1, 1.0, 9.1], "600 K": [0.0083, 0.083, 0.82, 7.2], "900 K": [0.0062, 0.062, 0.61, 5.5]}, "third": {"300 K": [0.00081, 0.008, 0.076, 1.1], "600 K": [0.0016, 0.016, 0.16, 2.1], "900 K": [0.0023, 0.023, 0.23, 2.5]}}, "fermi_level_below_the_valence_band_top_eV": {"300 K": [-0.13, -0.07, -0.01, 0.09], "600 K": [-0.33, -0.21, -0.09, 0.06], "900 K": [-0.55, -0.37, -0.19, 0.0]}, "conductivity_mass_in_electron_masses": {"300 K": [2.7, 2.8, 2.8, 3.1], "600 K": [3.3, 3.3, 3.3, 3.7], "900 K": [4.2, 4.2, 4.2, 4.6]}, "seebeck_mass_in_electron_masses": {"300 K": [3.4, 3.4, 3.4, 3.5], "600 K": [3.7, 3.7, 3.7, 3.9], "900 K": [3.9, 3.9, 3.9, 3.9]}, "highest_power_factor_over_relaxation_time_1e10_W_per_m_K2_s": {"300 K": 8.7, "600 K": 24, "900 K": 31}, "doping_at_that_power_factor_per_cm3": {"300 K": 4e+20, "600 K": 1e+21, "900 K": 1e+21}, "seebeck_coefficient_at_that_power_factor_microvolt_per_K": {"300 K": 145, "600 K": 176, "900 K": 224}, "gap_of_these_bands_eV": 3.66}, "ground_state": {"method": "r²SCAN", "program": "dft", "energy_above_hull_meV_per_atom": 16, "magnetic_order": "none"}, "notes_on_the_results": {"notes": ["The bands are r²SCAN's, corrected by a fit to HSE06's own levels at 40 k-points. Near the edges the fit misses a point that is left out of it by about 2 meV, on average.", "The bands have a gap of 3.66 eV, against a gap of 2.54 eV in r²SCAN with spin–orbit coupling. HSE06 places f bands only roughly, so these results would be unreliable if the narrow f bands of La lay near a band edge, which this calculation doesn't tell.", "Within 0.3 eV of their top, the valence bands have maxima at Γ (one valley), at Γ (one valley, 0.09 eV lower), at Γ (one valley, 0.16 eV lower), at the zone-boundary point k = (0.5, 0.5, 0) (one valley, shared by 2 bands, 0.17 eV lower) and further off at other points. Here k is in the reciprocal axes of the conventional cell. Valleys with a barrier of under 15 meV between them count as one.", "The values without an axis are for grains of all orientations side by side. In so low a symmetry the axes are the conductivity's principal ones, which are found anew at each doping and temperature. It can conduct under 5% as well along the third as it does at best, so the coefficient there is of little use.", "The highest power factor is sought among the dopings of 10¹⁷ to 10²¹ per cm³ that give the coefficient the carriers' own sign, and leave the Fermi level within 0.5 eV of the gap. At 600 and 900 K it is still rising at one of those limits."]}, "run_times": {"this_property": ["r²SCAN+SOC single point with band energies, 7 runs (20 atoms, 36 k-points): from 55 s (bands at 10 k-points) to 1.9 min (bands at 69 k-points) on 16 vCPUs (Intel Xeon), summing to 11 min.", "Gaussian-process model of a hybrid's correction to the bands, 3 runs: 4 to 5 s each on 4 vCPUs (AMD EPYC), summing to 14 s.", "HSE06+SOC single point with band energies, 3 runs (20 atoms, 18 k-points, light settings): from 2.2 min to 5.6 min (both of those: bands at 9 k-points) on 16 vCPUs, summing to 13 min.", "BoltzTraP2, band interpolation and Boltzmann transport (20 atoms, 30 bands, 424 irreducible k-points): 16 s on 4 vCPUs (AMD EPYC).", "BoltzTraP2, band interpolation and search for valleys (20 atoms, 30 bands, 424 irreducible k-points): 6 s on 4 vCPUs (AMD EPYC).", "Together these used 6.4 vCPU-hours."]}}